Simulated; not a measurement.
{"formula": "KLiHg2I6", "space_group": "R-3", "property": "relaxed structure and formation energy", "method": {"name": "r²SCAN+rVV10", "program": "dft"}, "notes": ["A learned potential took the relaxation's first steps, and DFT finished it. No distortion of lower symmetry was looked for, except any that an order of spins or orbitals brings, so the crystal may be unstable against one.", "The values with spin–orbit coupling rest on a further run, with no atom moved. All the others leave it out.", "The hull is built from a list of measured and predicted phases of these elements, in the same method. Most of those were relaxed by a learned potential and then loosely by DFT, which in a few left the potential's cell as it was.", "The formation energy is relative to bcc K, bcc Li, solid Hg and solid I₂.", "Our list of phases has no other structure of this formula, so none was compared.", "The gap of a halide in r²SCAN+rVV10 is typically 25 to 35% too narrow, by our tests.", "With spin–orbit coupling a gap in r²SCAN+rVV10 is usually too narrow, so it needn't be nearer the real one than the gap without."], "values": {"formation_energy_eV_per_atom": -0.772, "energy_above_hull_meV_per_atom": 41, "cohesive_energy_eV_per_atom": 2.05, "band_gap_eV": 2.5, "gap_is_direct": true, "least_direct_gap_eV": 2.5, "density_g_per_cm3": 5.05, "volume_Å3_per_atom": 39.78, "magnetic_order": "none", "formation_energy_with_spin_orbit_eV_per_atom": -0.766, "band_gap_with_spin_orbit_eV": 2.26, "least_direct_gap_with_spin_orbit_eV": 2.26, "dimensions_of_bonding": 3, "is_polar": false, "nearest_neighbours_Å": {"Hg–I": 2.73, "Li–I": 2.95, "K–I": 3.4}, "neighbours": {"K": "6 I at 3.40 Å [KI₆ octahedron]", "Li": "6 I at 2.95 Å [LiI₆ octahedron]", "Hg": "3 I at 2.73 Å [HgI₃ trigonal plane]", "I": "1 Hg at 2.73 Å, 1 Li at 2.95 Å and 1 K at 3.40 Å"}, "lowest_mixture_of_other_formulas": [{"formula": "HgI2", "space_group": "Cmc2_1", "share_of_atoms": 0.4, "formation_energy_eV_per_atom": -0.332, "structure_is_from": "the Materials Project"}, {"formula": "K3Hg2I7", "space_group": "Pmc2_1", "share_of_atoms": 0.4, "formation_energy_eV_per_atom": -1.018, "structure_is_by_analogy": true}, {"formula": "LiI", "space_group": "Fm-3m", "share_of_atoms": 0.2, "formation_energy_eV_per_atom": -1.365, "structure_is_from": "the Materials Project"}], "energy_above_that_mixture_meV_per_atom": 41}, "structure": {"cell": {"a": 7.893, "c": 22.119}, "sites": [["K", "3a", 0, 0, 0], ["Li", "3b", 0, 0, 0.5], ["Hg", "6c", 0, 0, 0.2428], ["I", "18f", 0.0055, 0.3044, 0.4211]], "relaxed_in": "r²SCAN+rVV10", "before_relaxation": {"source": "a calculated one from the Alexandria database", "space_group": "R-3", "cell": {"a": 7.952, "c": 24.265}, "sites": [["K", "3a", 0, 0, 0], ["Li", "3b", 0, 0, 0.5], ["Hg", "6c", 0, 0, 0.2391], ["I", "18f", 0.005, 0.3023, 0.4237]]}}, "notes_on_the_results": {"notes": ["Through its 6 I, Li shares corners with 6 Hg. Through its 3 I, Hg shares corners with 3 Li. That count leaves out K.", "No moments survive from a start with parallel spins.", "The band gap is direct, at Γ."], "on_the_method": {"known_error": "On compounds with a large volume per atom in our tests, it missed measured formation enthalpies by 0.06 eV per atom and volumes by 1.7% on average. Its competing phases and elements may have used any of our builds. Put on one zero, their energies agreed within 0.13 meV per atom in nine of ten, but about one magnetic run in fifty ended in another state."}}, "run_times": {"relaxation_and_ground_state": ["The learned potential PET-MAD, first guess at the structure, which DFT may not use (10 atoms): 11 s on 4 vCPUs (Intel Xeon).", "r²SCAN+rVV10 single point, 2 runs (10 atoms): 10 s (16 k-points) and 18 s (25 k-points, spin-polarised) on 4 vCPUs (Intel Xeon).", "r²SCAN+rVV10 relaxation (10 atoms, 25 k-points, 8 steps): 32 s on 4 vCPUs (Intel Xeon).", "r²SCAN+rVV10 relaxation (10 atoms, 100 k-points, 2 steps): 9 s on 16 vCPUs (Intel Xeon).", "r²SCAN+rVV10 single point with band energies (10 atoms, 25 k-points, bands at 52 k-points): 11 s on 16 vCPUs (Intel Xeon).", "r²SCAN+rVV10 single point with band energies (10 atoms, 25 k-points, bands at 4 k-points): 12 s on 4 vCPUs (Intel Xeon).", "r²SCAN+rVV10+SOC single point with band energies, 2 runs (10 atoms, 16 k-points): 5 s (with a search for the band edges over many further k-points) and 13 s (bands at 8 k-points) on 16 vCPUs.", "Together these used 16 vCPU-minutes."]}}